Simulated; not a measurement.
{"formula": "Li3TiV2O6", "space_group": "P-1", "property": "Bader charges", "method": {"name": "r²SCAN+U (U = 1.4 eV on Ti and 1 eV on V), with Bader's analysis of the density", "program": "our DFT code", "known_error": "In our tests on over 100 crystals, our DFT code's and VASP's mean charges of an element differed by 0.01 e in the median, and by about 0.3 e at most, in perchlorates, where our DFT code's match a calculation with all the electrons."}, "notes": ["Sites are numbered by element in the order of the structure's list, and are given only where an element's atoms differ by 0.05 e or more.", "A Bader charge is not an oxidation state: in a salt it's usually smaller, and in an alloy it also counts how the atoms share the space.", "Our own script averages the atoms' charges, and gives any maximum of the density on a bond between two like atoms of a non-metal or metalloid to those atoms.", "The remaining notes are on the crystal's structure and ground state.", "The crystal's structure is within 0.1 Å of space group C2/m.", "In our tests on oxides, the gap in r²SCAN with a U missed measured ones by 0.5 eV on average, and was about as often too wide as too narrow.", "r²SCAN+U can choose the wrong magnetic order, or give one to a crystal that really has none.", "With a U, an order of the d orbitals can distort a crystal far more than it really does."], "caution": "The crystal's structure or ground state is in some doubt; see the notes after the results.", "values": {"mean_charges_e": {"Li": 0.9, "Ti": 2.29, "V": 1.7, "O": -1.4}, "charges_of_unlike_sites_e": {"O1": -1.4, "O2": -1.43, "O3": -1.37}, "mean_basin_volumes_Å3": {"Li": 2.9, "Ti": 6.8, "V": 8.2, "O": 12.7}}, "structure": {"cell": {"a": 2.943, "b": 5.972, "c": 6.548, "alpha": 75.39, "beta": 77.04, "gamma": 89.36}, "sites": [["Li", "1a", 0, 0, 0], ["Li", "2i", 0.3283, 0.6672, 0.3393], ["Ti", "1c", 0, 0.5, 0], ["V", "2i", 0.3409, 0.1552, 0.344], ["O", "2i", 0.1451, 0.5889, 0.6838], ["O", "2i", 0.1638, 0.0813, 0.6691], ["O", "2i", 0.4986, 0.2729, 0.0055]], "relaxed_in": "r²SCAN+U (U = 1.4 eV on Ti and 1 eV on V)", "starting_structure": "a calculated one from the Materials Project"}, "ground_state": {"method": "r²SCAN+U", "program": "our DFT code", "energy_above_hull_meV_per_atom": 11, "magnetic_order": "antiferromagnetic"}, "notes_on_the_results": {"notes": ["The remaining notes are on the crystal's structure and ground state.", "The crystal's relaxation began in space group Cm with 12 atoms in the primitive cell, and didn't keep that symmetry.", "Against the structure on which the magnetic orders were first compared, the lowest one's relaxation strains the crystal by up to 2.9% and shifts atoms by up to 0.11 Å."]}, "run_times": {"this_property": ["Our DFT code, r²SCAN+U single point with Bader charges (24 atoms, 200 k-points, spin-polarised): 81 s on 16 vCPUs (Intel Xeon)."]}}